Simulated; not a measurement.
{"formula": "LiSn2F5", "space_group": "Cc", "property": "electric field gradients and quadrupole couplings", "method": {"name": "r²SCAN", "program": "dft", "known_error": "In our tests on 74 crystals, 83 quadrupole couplings of various elements lay typically 10% from the measured ones, and within 25% four times in five, though small ones can be far off."}, "notes": ["The gradients are for atoms at rest. Vzz is the tensor's principal value of largest size. A coupling is the size of eQVzz/h, for the isotope's tabulated quadrupole moment Q (Stone, IAEA, INDC(NDS)-0833, 2021). A site's number counts its element's sites in the structure's order.", "Spin–orbit coupling is left out, which can move the gradients at and beside Sn. In our tests it moved some heavy elements' by next to nothing, and Bi's in Bi₂Se₃ by over half.", "The remaining notes are on the crystal's structure and ground state.", "The gap of a halide in r²SCAN is typically 25 to 35% too narrow, by our tests."], "values": {"sites": {"Li": {"Vzz_1e21_V_per_m2": -0.089, "asymmetry": 0.21, "Vzz_axis": "towards a neighbouring F", "isotope": "7Li", "quadrupole_coupling_size_MHz": 0.087, "highest_NQR_line_MHz": 0.044}, "Sn1": {"Vzz_1e21_V_per_m2": -19.0, "asymmetry": 0.54}, "Sn2": {"Vzz_1e21_V_per_m2": -19.9, "asymmetry": 0.34}, "F1": {"Vzz_1e21_V_per_m2": 7.54, "asymmetry": 0.06}, "F2": {"Vzz_1e21_V_per_m2": 5.46, "asymmetry": 0.41}, "F3": {"Vzz_1e21_V_per_m2": 5.71, "asymmetry": 0.2}, "F4": {"Vzz_1e21_V_per_m2": 7.64, "asymmetry": 0.16}, "F5": {"Vzz_1e21_V_per_m2": 7.25, "asymmetry": 0.39}}}, "structure": {"cell": {"a": 13.153, "b": 5.299, "c": 8.333, "beta": 124.84}, "sites": [["Li", "4a", 0, 0.0082, 0], ["Sn", "4a", 0.1216, 0.4632, 0.4224], ["Sn", "4a", 0.3196, 0.0052, 0.3904], ["F", "4a", 0.0121, 0.1856, 0.2167], ["F", "4a", 0.0507, 0.34, 0.5946], ["F", "4a", 0.1752, 0.0508, 0.0885], ["F", "4a", 0.3338, 0.3638, 0.8275], ["F", "4a", 0.4447, 0.1614, 0.318]], "relaxed_in": "r²SCAN", "starting_structure": "a calculated one from the Alexandria database"}, "ground_state": {"method": "r²SCAN", "program": "dft", "energy_above_hull_meV_per_atom": 59, "magnetic_order": "none"}, "notes_on_the_results": {"notes": ["The remaining notes are on the crystal's structure and ground state.", "Another structure of this formula, one built by analogy with a form of NaSn₂F₅, in space group P4_2bc, lies 53 meV per atom below the crystal."]}, "run_times": {"this_property": ["r²SCAN single point with electric field gradients (16 atoms, 180 k-points): 9 s on 16 vCPUs (Intel Xeon)."]}}